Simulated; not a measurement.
{"formula": "Bi6CdS8I4", "space_group": "P-1", "property": "Bader charges", "method": {"name": "r²SCAN+rVV10, with Bader's analysis of the density", "program": "our DFT code", "known_error": "In our tests on over 100 crystals, our DFT code's and VASP's mean charges of an element differed by 0.01 e in the median, and by about 0.3 e at most, in perchlorates, where our DFT code's match a calculation with all the electrons."}, "notes": ["A Bader charge is not an oxidation state: in a salt it's usually smaller, and in an alloy it also counts how the atoms share the space.", "Our own script averages the atoms' charges, and gives any maximum of the density on a bond between two like atoms of a non-metal or metalloid to those atoms.", "The values leave out spin–orbit coupling.", "The remaining notes are on the crystal's structure and ground state.", "Without spin–orbit coupling, the gap in r²SCAN+rVV10 of a compound of Pb, Bi or Po can be far wider than the real one, as it is in PbTe and Bi₂Te₃.", "With spin–orbit coupling a gap in r²SCAN+rVV10 is usually too narrow, so it needn't be nearer the real one than the gap without."], "values": {"mean_charges_e": {"Bi": 1.31, "Cd": 1.03, "S": -0.87, "I": -0.48}, "mean_basin_volumes_Å3": {"Bi": 24.1, "Cd": 17.4, "S": 29.0, "I": 46.4}}, "structure": {"cell": {"a": 8.49, "b": 8.879, "c": 8.989, "alpha": 86.69, "beta": 103.59, "gamma": 118.16}, "sites": [["Bi", "2i", 0.2044, 0.7922, 0.3383], ["Bi", "2i", 0.2416, 0.2021, 0.6596], ["Bi", "2i", 0.2423, 0.506, 0.951], ["Cd", "1a", 0, 0, 0], ["S", "2i", 0.0924, 0.7421, 0.0356], ["S", "2i", 0.0921, 0.0275, 0.3154], ["S", "2i", 0.132, 0.4428, 0.6404], ["S", "2i", 0.332, 0.2539, 0.9624], ["I", "2i", 0.3263, 0.4883, 0.3081], ["I", "2i", 0.3941, 0.923, 0.7252]], "relaxed_in": "r²SCAN+rVV10", "starting_structure": "a calculated one from the Open Quantum Materials Database"}, "ground_state": {"method": "r²SCAN+rVV10", "program": "our DFT code", "energy_above_hull_meV_per_atom": 13, "magnetic_order": "none"}, "run_times": {"this_property": ["Our DFT code, r²SCAN+rVV10 single point with Bader charges (19 atoms, 80 k-points): 54 s on 16 vCPUs (Intel Xeon)."]}}